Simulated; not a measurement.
{"formula": "Ba5Ti4MoO15", "space_group": "Cmmm", "property": "Bader charges", "method": {"name": "r²SCAN+U (U = 1.4 eV on Ti and 2.7 eV on Mo), with Bader's analysis of the density", "program": "our DFT code", "known_error": "In our tests on over 100 crystals, our DFT code's and VASP's mean charges of an element differed by 0.01 e in the median, and by about 0.3 e at most, in perchlorates, where our DFT code's match a calculation with all the electrons."}, "notes": ["Sites are numbered by element in the order of the structure's list, and are given only where an element's atoms differ by 0.05 e or more.", "A Bader charge is not an oxidation state: in a salt it's usually smaller, and in an alloy it also counts how the atoms share the space.", "Our own script averages the atoms' charges, and gives any maximum of the density on a bond between two like atoms of a non-metal or metalloid to those atoms.", "Electrons between the atoms, as in an electride, count as an atom's unless the density has a maximum there.", "The remaining notes are on the crystal's structure and ground state.", "r²SCAN+U can choose the wrong magnetic order, or give one to a crystal that really has none."], "caution": "The crystal's structure or ground state is in some doubt; see the notes after the results.", "values": {"mean_charges_e": {"Ba": 1.57, "Ti": 2.36, "Mo": 2.32, "O": -1.31}, "charges_of_unlike_sites_e": {"O1": -1.24, "O2": -1.32, "O3": -1.31, "O4": -1.31, "O5": -1.3, "O6": -1.32}, "mean_basin_volumes_Å3": {"Ba": 20.4, "Ti": 7.0, "Mo": 10.2, "O": 12.2}}, "structure": {"cell": {"a": 5.692, "b": 28.443, "c": 3.992}, "sites": [["Ba", "2a", 0, 0, 0], ["Ba", "4i", 0, 0.2003, 0], ["Ba", "4i", 0, 0.398, 0], ["Ti", "4j", 0, 0.1006, 0.5], ["Ti", "4j", 0, 0.2996, 0.5], ["Mo", "2c", 0.5, 0, 0.5], ["O", "2b", 0.5, 0, 0], ["O", "4f", 0.25, 0.25, 0.5], ["O", "4i", 0, 0.1008, 0], ["O", "4i", 0, 0.2997, 0], ["O", "8q", 0.2445, 0.0514, 0.5], ["O", "8q", 0.2489, 0.3493, 0.5]], "relaxed_in": "r²SCAN+U (U = 1.4 eV on Ti and 2.7 eV on Mo)", "starting_structure": "a calculated one from the Materials Project"}, "ground_state": {"method": "r²SCAN+U", "program": "our DFT code", "energy_above_hull_meV_per_atom": 5, "magnetic_order": "antiferromagnetic"}, "notes_on_the_results": {"notes": ["The remaining notes are on the crystal's structure and ground state.", "The ground state's Fermi level lies about 0.9 eV above a gap of about 0.6 eV, with 4 electrons between them for every 50 atoms.", "The crystal comes out as a metal with its U, which suits insulators: a U favours moments, and an order of charges or orbitals that would open a gap can be missed."]}, "run_times": {"this_property": ["Our DFT code, r²SCAN+U single point with Bader charges (50 atoms, 140 k-points, spin-polarised): 5.9 min on 16 vCPUs (AMD EPYC)."]}}